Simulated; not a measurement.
{"fragment": "Ta(NH2)(HI)I", "formula": "TaH3NI2", "face": "ε-TaN(10-11)", "about": "Part of a network of reactions for the thermal atomic layer deposition of TaN on itself. The slab was cut from the crystal at rev-vdW-DF2's lattice (a = 5.210, c = 2.913 Å), and is 9.2 Å thick, with its lowest 58% of atoms held and N outermost. In rev-vdW-DF2 it had the lowest surface energy of 12 endings with the film's own formula, of 4 low-index faces that aren't polar, each in its smallest cell. In rev-vdW-DF2's tests of this slab with Cl, CO and an adatom, a finer k-mesh than the energies' moved an energy of adsorption by up to 0.02 eV (0.7%), a wider cell (where the site was the same) by 0.006 eV (0.3%), and more held layers by 0.03 eV (1.1%), where the percentages are of those energies' mean size. Vibrations are taken on a rigid slab, so by the reduced mass the stretch of a bond to one of its N, other than H's, can be a quarter or more too low. The film is taken to be this form of the crystal, though it may grow in another, or be amorphous.", "method": "Plane-wave PAW DFT. rev-vdW-DF2 made the structures and vibrations, from starts that learned potentials proposed, and r²SCAN+rVV10, optB88-vdW and RPBE are single points on those structures. optB88-vdW is close kin to rev-vdW-DF2, so their agreement shows little, and RPBE has no dispersion, so it binds large fragments too weakly. A star marks what is adsorbed. Each fragment is alone in its cell on a clean face, where a film that grows is crowded and rough. Energies are electronic, with no zero-point energy unless they say so. The slab is Ta48N48, with its lowest 56 atoms held, in a cell of 1.12 nm² by 27.5 Å, with a dipole correction. Its k-mesh is 2×2 shifted for structures and 3×3 shifted for energies, which are extrapolated from a Gaussian smearing of 0.2 eV. Each energy had a search for lower electronic states. rev-vdW-DF2's also tested for a magnet, and the other methods have spin only where it found one. Free molecules and solids were relaxed in rev-vdW-DF2 too, in cells and meshes of their own, and each method has one cutoff for them and the slab. Atoms count as bonded within 1.22 times the sum of their covalent radii plus 0.1 Å, and hollows of different stacking aren't told apart. Wavenumbers are with the slab held still, so by the reduced mass the stretch of a bond to one of its atoms is too low, by up to about half where that atom is much the lighter.", "search": "The learned potential PET-MAD relaxed 112 starts, which were made by docking it at random sites. It then tried 64 changes to the lowest. Another learned potential relaxed 144 more starts. DFT relaxed 5 of the proposed structures.", "known_errors": ["Against 9 binding energies of H, O and small molecules on Ru, Rh and Ir, derived from measurements, the mean absolute error was 0.33 eV (29% of the mean size) in rev-vdW-DF2, 0.49 (43%) in r²SCAN+rVV10, 0.33 (29%) in optB88-vdW and 0.29 (25%) in RPBE. In rev-vdW-DF2, all of them were too strong. RPBE's error is mostly that of NH₃ and two alkanes, which it binds too weakly or not at all. In rev-vdW-DF2, 7 differences between them of over 0.2 eV (0.61 on average) were 25% off, and 100% had the right sign. So rev-vdW-DF2 missed our pass mark (0.2 eV and 25%, with differences under 50% off and 85% right in sign). Trends between faces are barely tested. No measured case had a halogen, a precursor or a large ligand, or was on Mo or a compound.", "In all 26 whole reactions that were checked against tabulated enthalpies (of metal halides, carbonyls and RuO₄), all four methods put the way from the gaseous precursor to the film too far uphill, by a mean 1.6 to 1.9 eV a molecule (47% to 57% of the mean size). Their spread doesn't show this error, and how it's shared among the steps is unknown.", "A random 75 early fragments were searched again, about three times as hard and from another seed. In rev-vdW-DF2 that found a state over 0.1 eV lower (3% of a mean formation energy) in 6 of them, by at most 0.8 eV. The larger ones among them had had about 50 to 65 starts on PET-MAD, where later ones have 112."], "first_starts_that_became_something_else_on_PET-MAD": {"Ta(NH2)I2* + H*": 53, "Ta(NH2)I* + H* + I*": 20, "Ta(NH2)(HI)* + I*": 8, "TaH(NH2)I2*": 7, "others": 6}, "formation_energy_eV": {"reaction": "Ta(solid) + 2 HI(g) + NH3(g) → Ta(NH2)(HI)I* + H2(g)", "rev-vdW-DF2": -3.94, "r²SCAN+rVV10": -4.22, "optB88-vdW": -4.13, "RPBE": -2.45, "range": "1.77 eV, 48% of their mean size (0.28 eV without RPBE)", "signs": "agree"}, "in_rev-vdW-DF2": {"bonded": "Ta to 2 N and 4 Ta; I to 1 Ta; N to 1 Ta", "bonds_to_the_slab_Å": {"Ta1–N(s)": [2.01, 2.09], "Ta1–Ta(s)": [2.74, 3.13, 3.26, 3.27], "I4–Ta(s)": [3.01], "N5–Ta(s)": [2.21]}, "own_bonds_Å": {"Ta1–I2": 2.92, "I2–H3": 1.69, "Ta1–I4": 2.92, "Ta1–N5": 2.17, "N5–H6": 1.02, "N5–H7": 1.03}, "bader_charge_e": 0.31, "bader_charges_e": {"Ta1": 1.53, "I2": 0.01, "H3": -0.09, "I4": -0.55, "N5": -1.31, "H6": 0.36, "H7": 0.36}, "work_function_eV": {"clean": 4.28, "with_it": 3.74}, "d_band_centre_of_the_bonded_atoms_when_clean_eV": 0.92, "largest_move_of_a_slab_atom_Å": 0.2, "wavenumbers_cm-1": "18 32 41 59 75 91 123 148 178 191 256 383 418 474 604 716 726 1482 1787 3298 3397", "poses_and_their_eV_above_it_on_the_structures_mesh": [["Ta to 2 N and 4 Ta; I to 1 Ta; N to 1 Ta", 0.0], ["Ta to 1 N and 4 Ta; I to 1 Ta; N to 1 Ta", 0.19], ["Ta to 2 N and 4 Ta; I to 1 Ta; N to 1 Ta", 0.29]], "structure_Å": "Ta1 0.00 0.00 1.02; I2 0.43 -2.06 3.04; H3 -0.44 -1.79 4.46; I4 -2.34 1.27 2.24; N5 2.03 0.54 1.56; H6 2.48 0.01 2.31; H7 2.29 1.53 1.66; Ta(s) -1.38 -0.01 -1.35; Ta(s) 0.58 2.58 -0.90; Ta(s) 0.57 -2.62 -0.84; N(s) 0.66 0.54 -0.88; Ta(s) 2.76 -0.05 -0.45; N(s) -0.99 -1.51 0.13; Ta(s) -2.51 2.57 -0.48"}, "doubts": ["Some of these results are doubtful; see the notes after them."], "notes_on_the_results": {"doubts": ["In DFT 2 of its 5 starts didn't stay whole, and the lowest of those became Ta(NH2)I* + H* + I*, so this minimum may be a high and short-lived one, whose energy is no guide to how strongly the face binds it."]}, "run_times": ["a search for a fragment's poses with the learned potential PET-MAD (103 atoms): 1,001 s on 16 vCPUs (Intel Xeon).", "relaxations with a learned potential, and not DFT (103 atoms): 26 s on one shared H100.", "rev-vdW-DF2 relaxation of a slab, 6 runs (96 to 103 atoms): 72 to 844 s each on 16 vCPUs (AMD EPYC, Intel Xeon).", "rev-vdW-DF2 single point on a slab, with a search for lower electronic states, 3 runs (96 to 103 atoms): 88 to 674 s each on 16 vCPUs (AMD EPYC, Intel Xeon).", "r²SCAN+rVV10 single point on a slab, with a search for lower electronic states, 2 runs (96 to 103 atoms): 280 to 307 s each on 16 vCPUs (AMD EPYC).", "optB88-vdW single point on a slab, with a search for lower electronic states, 2 runs (96 to 103 atoms): 127 to 169 s each on 16 vCPUs (AMD EPYC, Intel Xeon).", "RPBE single point on a slab, with a search for lower electronic states, 2 runs (96 to 103 atoms): 98 to 103 s each on 16 vCPUs (Intel Xeon).", "rev-vdW-DF2 force constants of an adsorbate by finite differences in the DFT code, 2 runs (103 atoms): 806 to 936 s each on 16 vCPUs (Intel Xeon)."]}